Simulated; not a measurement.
{"formula": "Na2GaF5", "space_group": "Cmcm", "property": "electric field gradients and quadrupole couplings", "method": {"name": "r²SCAN", "program": "dft", "known_error": "In our tests on 74 crystals, 83 quadrupole couplings of various elements lay typically 10% from the measured ones, and within 25% four times in five, though small ones can be far off."}, "notes": ["The gradients are for atoms at rest. Vzz is the tensor's principal value of largest size. A coupling is the size of eQVzz/h, for the isotope's tabulated quadrupole moment Q (Stone, IAEA, INDC(NDS)-0833, 2021). A site's number counts its element's sites in the structure's order.", "The remaining notes are on the crystal's structure and ground state.", "The gap of a halide in r²SCAN is typically 25 to 35% too narrow, by our tests."], "values": {"sites": {"Na": {"Vzz_1e21_V_per_m2": 0.59, "asymmetry": 0.54, "isotope": "23Na", "quadrupole_coupling_size_MHz": 1.47, "highest_NQR_line_MHz": 0.77}, "Ga": {"Vzz_1e21_V_per_m2": 7.31, "asymmetry": 0.17, "Vzz_axis": "along a (towards a neighbouring F)", "isotope": "69Ga", "quadrupole_coupling_size_MHz": 30.2, "highest_NQR_line_MHz": 15.2}, "F1": {"Vzz_1e21_V_per_m2": 12.8, "asymmetry": 0.07}, "F2": {"Vzz_1e21_V_per_m2": 9.43, "asymmetry": 0.02}, "F3": {"Vzz_1e21_V_per_m2": 8.41, "asymmetry": 0.03}}}, "structure": {"cell": {"a": 3.901, "b": 11.242, "c": 10.443}, "sites": [["Na", "8f", 0, 0.1394, 0.0664], ["Ga", "4c", 0, 0.8364, 0.25], ["F", "4c", 0, 0.3167, 0.25], ["F", "8f", 0, 0.0485, 0.6242], ["F", "8f", 0, 0.2787, 0.617]], "relaxed_in": "r²SCAN", "starting_structure": "a calculated one from the Alexandria database"}, "ground_state": {"method": "r²SCAN", "program": "dft", "energy_above_hull_meV_per_atom": 32, "magnetic_order": "none"}, "notes_on_the_results": {"notes": ["By Löwdin's projections, Ga's p orbital along the axis of Vzz holds 0.36 electrons, and the two across it 0.37 each on average. These counts move charge from anions to cations, so they compare only between sites with like neighbours, and to about 0.03 electron. In our tests an imbalance of under 0.2 electron followed the gradient poorly."]}, "run_times": {"this_property": ["r²SCAN single point with electric field gradients (16 atoms, 180 k-points): 21 s on 4 vCPUs (Intel Xeon).", "r²SCAN single point (16 atoms, 180 k-points): 30 s on 4 vCPUs (Intel Xeon).", "Together these used 3.4 vCPU-minutes."]}}